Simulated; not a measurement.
{"series": "SiH3CH3* → CH3* + SiH3* on NiSi₂(111)", "what_changes": "the layer that covers the face", "about": "These values are gathered from the members' own records, and the series may have further members that aren't given here. A pair of members is compared in the methods that have both. The methods disagree on it if two put it in opposite orders, each by more than any stated margin, and it's otherwise too close to tell if one is within that margin. Signs are counted likewise. A percentage is null where the mean size is within the margin. Agreement between methods doesn't show that they're right.", "quantities": [{"quantity": "the top above the free molecule, in eV", "methods_and_checks": ["Plane-wave PAW DFT. rev-vdW-DF2 made the structures and vibrations, from starts that learned potentials proposed, and r²SCAN+rVV10, optB88-vdW and RPBE are single points on those structures. optB88-vdW is close kin to rev-vdW-DF2, so their agreement shows little. RPBE has no dispersion, so it binds large fragments too weakly, to the slab and to each other. A star marks what is adsorbed. Energies are electronic, with no zero-point energy unless they say so. PET-MAD ran with D3 dispersion. A covered cell keeps its whole layer, and no barrier to getting through that is counted. Against 15 barriers of small molecules on Ru, Rh, Ir and NiAl, derived from measurements (three are those of functionals that match molecular beams, one of them RPBE), the mean absolute error was 0.41 eV (46% of the mean size) in rev-vdW-DF2, 0.50 (55%) in r²SCAN+rVV10, 0.35 (39%) in optB88-vdW and 0.16 (18%) in RPBE. On average rev-vdW-DF2 put the 7 from the gas 0.56 eV (77%) too low, the 5 splittings on the surface 0.29 eV (31%) too low and the 3 recombinations 0.28 eV (22%) too high. In rev-vdW-DF2, 29 differences between them of over 0.2 eV (0.87 on average) were 58% off, and 86% had the right sign. So rev-vdW-DF2 missed our pass mark (0.2 eV and 25%, with differences under 50% off and 85% right in sign). RPBE met it. Trends between faces are barely tested. No measured case had a halogen, a precursor or a large ligand, or was on Mo or a silicide. That check is of clean faces. Among spectators only two values were checked, water's binding among O on Ru and CO's barrier to burning among O on Rh (with 0.44 of a layer, against the measured 0.5), and the mean absolute error was 0.18 eV (20% of the mean size) in rev-vdW-DF2, 0.33 (37%) in r²SCAN+rVV10, 0.18 (21%) in optB88-vdW and 0.27 (30%) in RPBE. These are too few for a pass."], "members": [{"member": "none", "rev-vdW-DF2": 1.31, "r²SCAN+rVV10": 1.3, "optB88-vdW": 1.33, "RPBE": 1.96}, {"member": "PF3*, 2 in the cell, or 1.7 a nm²", "note": "Its own record lists doubts.", "rev-vdW-DF2": 1.24, "r²SCAN+rVV10": 1.3, "optB88-vdW": 1.25, "RPBE": 2.02}, {"member": "CH2CHCH2*, 6 in the cell, or 5.2 a nm²", "note": "Its own record lists doubts. ", "r²SCAN+rVV10": 2.94, "optB88-vdW": 3.11, "RPBE": 4.26}, {"member": "CH3*, 6 in the cell, or 5.2 a nm²", "rev-vdW-DF2": 1.55, "r²SCAN+rVV10": 1.54, "optB88-vdW": 1.53, "RPBE": 2.58}, {"member": "Cl*, 11 in the cell, or 9.5 a nm²", "note": "Its own record lists doubts. ", "rev-vdW-DF2": 2.8, "r²SCAN+rVV10": 3.12, "optB88-vdW": 2.73, "RPBE": 4.46}, {"member": "Ni*, 18 in the cell, or 15.6 a nm²", "rev-vdW-DF2": -0.83, "r²SCAN+rVV10": -1.2, "optB88-vdW": -0.54, "RPBE": 0.05}, {"member": "Si*, 18 in the cell, or 15.6 a nm²", "note": "Its own record lists doubts.", "rev-vdW-DF2": 1.52, "r²SCAN+rVV10": 1.62, "optB88-vdW": 1.51, "RPBE": 2.2}]}]}